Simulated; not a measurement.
{"formula": "Sc4Ir2Cu3", "space_group": "P-3m1", "property": "electric field gradients and quadrupole couplings", "method": {"name": "r²SCAN", "program": "dft", "known_error": "These runs use's own PAW data, which differ from the ground state's."}, "notes": ["The gradients are for atoms at rest. Vzz is the tensor's principal value of largest size. A coupling is the size of eQVzz/h, for the isotope's tabulated quadrupole moment Q (Stone, IAEA, INDC(NDS)-0833, 2021). A site's number counts its element's sites in the structure's order.", "Spin–orbit coupling is left out, which can move the gradients at and beside Ir. In our tests it moved some heavy elements' by next to nothing, and Bi's in Bi₂Se₃ by over half."], "structure": {"cell": {"a": 4.424, "c": 8.687}, "sites": [["Sc", "2c", 0, 0, 0.3275], ["Sc", "2d", "1/3", "2/3", 0.1108], ["Ir", "2d", "1/3", "2/3", 0.7843], ["Cu", "1a", 0, 0, 0], ["Cu", "2d", "1/3", "2/3", 0.4768]], "relaxed_in": "r²SCAN", "starting_structure": "a calculated one from the Alexandria database"}, "values": {"sites": {"Sc1": {"Vzz_1e21_V_per_m2": 3.08, "asymmetry": 0.0, "isotope": "45Sc", "quadrupole_coupling_size_MHz": 16.4, "highest_NQR_line_MHz": 3.51}, "Sc2": {"Vzz_1e21_V_per_m2": -0.33, "asymmetry": 0.0, "isotope": "45Sc", "quadrupole_coupling_size_MHz": 1.76, "highest_NQR_line_MHz": 0.376}, "Ir": {"Vzz_1e21_V_per_m2": -20.8, "asymmetry": 0.0, "Vzz_axis": "along c (along its bonds to Cu and Sc)", "isotope": "191Ir", "quadrupole_coupling_size_MHz": 411, "highest_NQR_line_MHz": 205}, "Cu1": {"Vzz_1e21_V_per_m2": -1.27, "asymmetry": 0.0, "isotope": "63Cu", "quadrupole_coupling_size_MHz": 6.76, "highest_NQR_line_MHz": 3.38}, "Cu2": {"Vzz_1e21_V_per_m2": -1.66, "asymmetry": 0.0, "isotope": "63Cu", "quadrupole_coupling_size_MHz": 8.83, "highest_NQR_line_MHz": 4.41}}}, "ground_state": {"method": "r²SCAN", "program": "dft", "energy_above_hull_meV_per_atom": 94, "magnetic_order": "none"}, "notes_on_the_results": {"notes": ["By Löwdin's projections in the DFT code, Ir's d orbitals hold 8.19 electrons, and dxy + dx²−y² − (dxz + dyz)/2 − dz² is 0.00, with z along the axis of Vzz. These counts move charge from anions to cations, so they compare only between sites with like neighbours, and to about 0.03 electron. A positive imbalance makes Vzz more positive, but uneven p orbitals, which aren't counted, often outweigh it.", "The gradient at Ir is less sure than the known error says.", "At Sc1, Sc2, Cu1 and Cu2, a coarser mesh of k-points may change the gradient by up to a quarter, or by 0.04 × 10²¹ V/m² where it is small."]}, "run_times": {"this_property": ["r²SCAN single point with electric field gradients (9 atoms, 3,087 k-points): 1.8 min on 4 vCPUs (Intel Xeon).", "r²SCAN single point with electric field gradients on a coarser k-mesh as a check (9 atoms, 1,800 k-points): 2.2 min on 4 vCPUs (Intel Xeon).", "r²SCAN single point (9 atoms, 726 k-points): 56 s on 4 vCPUs (Intel Xeon).", "Together these used 20 vCPU-minutes."]}}